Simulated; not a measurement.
{"property": "how strain changes a hop's barrier", "host": "zinc-blende GaP", "formula": "GaP", "defect": "Y on a site of Ga paired with a vacancy of Ga", "symbol": "Y_Ga–v_Ga", "method": "Plane-wave PAW DFT, in a supercell of 256 sites with one k-point away from Γ, Gaussian smearing of 0.01 eV and no symmetry, at 0 K and without vibrations, dispersion or spin–orbit coupling. The starts are the lowest form and the highest saddle of the lowest path for long-range travel that a search with elastic bands had found in r²SCAN, without strain and with an older build. That path keeps the vacancy within 5.4 Å of the guest. r²SCAN relaxed the atoms to 0.005 eV/Å without strain, and to 0.01 at each strain of the series. The saddle, to twice those forces, came from a minimum-mode search that tested its curvature and order once but not its ends, and was mostly followed by relaxations across that mode and our own Newton steps along it. HSE06 and PBEsol each moved the atoms again, without strain. Each method has its own lattice and elastic constants, and its cutoff's middle is 450 eV in r²SCAN, 390 eV in HSE06 and 390 eV in PBEsol. Each relaxed cell was searched for lower electronic states. A strained one starts from the unstrained structure and magnetic order, so another form may come lower under strain. Dipoles come from the stress less the perfect supercell's, averaged over the defect's own symmetry. Charged formation energies have Kumagai and Oba's correction, with r²SCAN's static permittivity and its slope in the strain. Their dipoles take the band edge's own slope, in place of the program's estimated offset. A barrier is a plain difference of energies.", "known_error": "This kind missed its check against measurements. The main methods missed five measured migration volumes, all small, by 93% of their mean size on average. Only one was in a host with a gap, germanium, where r²SCAN has the right sign but over twice the size. No saddle's anisotropy was checked. A migration volume can depend on the supercell's size, mostly in oxides and Ge. In r²SCAN a larger supercell changed 13 of 77 migration volumes by over 10% and 0.5 Å³, with a median of 19% among those. Ten of them were among the 32 in oxides, and two among the five in Ge.", "definitions": "Strain and stress are positive in tension. The conventional cell's a lies along x and its b in the plane of x and y, and tensors are listed as xx, yy, zz, yz, xz and xy. The elastic dipole is minus the formation energy's slope in the strain, with the atoms' chemical potentials fixed. The relaxation volume is that energy's slope in the pressure, where 1 Å³ is 6.24 meV/GPa. It's the crystal's change of volume at a fixed number of sites. An atom's listed neighbours are only its nearest, and may leave out bonds that are over about a tenth longer. So these volumes and the series leave out the new site that a vacancy's atom may take elsewhere, which its formation volume and enthalpy would include. A charged defect's values depend on where its electrons go, and have the Fermi level tied to the valence band's top unless they name the conduction band. Where a strain splits either edge, dipoles and slopes take its mean. The barrier is the saddle's energy over the lowest form's, which needn't lie beside it, and leaves out the defect's formation. The migration dipole is the saddle's less the mean over the lowest form's orientations, and a positive migration volume means that pressure raises the barrier. Under biaxial strain the crystal is a film on the named plane with a free face, and under uniaxial stress a bar along the named direction with free sides, both by linear elasticity. Slopes are for the printed orientation under each equivalent plane or direction. The series takes at each sign the one that lowers the energy most, as if the defect could turn, and does so for the form and the saddle separately, so it gives the easiest copy of this hop, which needn't be enough for long-range travel. The barrier's slopes hold only while a strain splits the lowest form's orientations by less than kT.", "notes": ["This charge needn't be the stable one at a given Fermi level."], "host_crystal": {"space_group": "F-43m", "a_b_c_Å": {"r²SCAN": [5.452, 5.452, 5.452], "HSE06": [5.465, 5.465, 5.465], "PBEsol": [5.438, 5.438, 5.438]}, "volume_per_atom_Å3": {"r²SCAN": 20.26, "HSE06": 20.4, "PBEsol": 20.1}, "bulk_modulus_GPa": {"r²SCAN": 88, "HSE06": 88, "PBEsol": 85}, "elastic_constants_in_r²SCAN_GPa": {"C11": 142, "C12": 61, "C44": 73}, "band_gap_eV": {"r²SCAN": 1.85, "HSE06": 2.27, "PBEsol": 1.46}, "gap_under_pressure_meV_per_GPa": {"r²SCAN": -19.1, "HSE06": -20.1, "PBEsol": -21.1}}, "lowest_form": {"charge": -3, "net_spin_μB": 0, "structure_in_r²SCAN": {"point_group_within_0.04_Å": "m", "in_words": "One Y lies between the sites, with 1 P at 2.54 Å, 4 P at 2.74 to 2.88 Å and 2 Ga at 3.09 Å. A site of Ga, which in the perfect crystal has 4 neighbours at a mean 2.36 Å, is empty, with 1 P at 2.09 Å, 2 P at 2.48 Å and 1 P at 3.03 Å from its middle. A site of Ga, which in the perfect crystal has 4 neighbours at a mean 2.36 Å, is empty, with 4 P at 2.16 to 2.33 Å from its middle. The host's other largest moves are P by 0.67 Å.", "nearest_atoms_Å": ["Y -0.10 -0.10 0.42", "P -2.50 -2.50 -1.45", "P 2.66 2.66 -1.45", "P 0.42 0.42 -2.00", "P 0.01 2.68 1.16", "P 2.68 0.01 1.16", "P -2.71 0.14 1.24", "P 0.14 -2.71 1.24", "Ga -1.46 1.58 2.63", "Ga 1.58 -1.46 2.63"]}, "Bader_charges_and_volumes_in_r²SCAN": "Y +1.85 e and 15.5 Å³; the perfect host's Ga +0.92 e and 14.7 Å³; the perfect host's P -0.92 e and 25.8 Å³", "elastic_dipole_eV": {"r²SCAN": [-0.1, -0.1, 5.5, -1.9, -1.9, -4.4], "HSE06": [-0.4, -0.4, 5.1, -1.8, -1.8, -4.3], "PBEsol": [-3.7, -3.7, 0.4, -2.4, -2.4, -4.4]}, "relaxation_volume_Å3": {"r²SCAN": 3.3, "HSE06": 2.6, "PBEsol": -4.4}, "relaxation_volume_with_the_Fermi_level_at_the_conduction_band_Å3": {"r²SCAN": 12.5, "HSE06": 12.2, "PBEsol": 5.8}}, "saddle": {"charge": -3, "net_spin_μB": 0, "structure_in_r²SCAN": {"point_group_within_0.04_Å": "1", "in_words": "One Y has 4 P at 2.63 to 2.67 Å and 1 Ga at 3.20 Å, and lies 0.29 Å from a site of Ga, which in the perfect crystal has 4 neighbours at a mean 2.36 Å. One Ga lies between the sites, with 1 P at 2.24 Å, 2 P at 2.56 to 2.67 Å and 1 Y at 3.20 Å. A site of Ga, which in the perfect crystal has 4 neighbours at a mean 2.36 Å, is empty, with 2 P at 2.04 to 2.13 Å, 1 P at 2.31 Å and 1 P at 2.94 Å from its middle. A site of Ga, which in the perfect crystal has 4 neighbours at a mean 2.36 Å, is empty, with 4 P at 2.16 to 2.35 Å from its middle. The host's other largest moves are P by 0.59 Å, P by 0.43 Å, P by 0.38 Å and Ga by 0.34 Å.", "nearest_atoms_Å": ["Y -1.22 -2.04 -0.96", "Ga 0.51 0.32 0.32", "P -2.32 -0.19 0.53", "P -2.21 2.12 2.92", "P 2.98 2.08 -2.29", "P 0.71 2.52 -0.04", "P 0.37 -0.41 -2.28", "P 0.43 -0.50 2.86", "P 2.93 -0.54 0.41", "P -2.62 -3.47 -2.67", "P 0.57 -3.36 0.52", "Ga 1.93 -2.02 1.91"]}, "Bader_charges_and_volumes_in_r²SCAN": "Y +1.77 e and 16.5 Å³; Ga +0.87 e and 15.2 Å³", "elastic_dipole_eV": {"r²SCAN": [0.6, 6.4, -0.8, 0.3, 5.1, -1.2], "HSE06": [0.3, 6.1, -1.4, 0.3, 4.9, -0.9], "PBEsol": [-3.7, 0.9, -5.6, 1.6, 5.5, -2.6]}, "relaxation_volume_Å3": {"r²SCAN": 3.7, "HSE06": 3.0, "PBEsol": -5.3}, "relaxation_volume_with_the_Fermi_level_at_the_conduction_band_Å3": {"r²SCAN": 12.9, "HSE06": 12.7, "PBEsol": 4.9}}, "hop": {"largest_moves_between_its_ends": "Ga by (2.7, 0.0, -2.7) Å", "barrier_eV": {"r²SCAN": 2.53, "HSE06": 2.53, "PBEsol": 2.24}, "migration_dipole_eV": {"r²SCAN": [-1.2, 4.6, -2.6, 0.3, 5.1, -1.2], "HSE06": [-1.1, 4.7, -2.8, 0.3, 4.9, -0.9], "PBEsol": [-1.4, 3.2, -3.2, 1.6, 5.5, -2.6]}, "migration_volume_Å3": {"r²SCAN": 0.5, "HSE06": 0.5, "PBEsol": -0.9}, "slopes_of_the_barrier": {"meV_per_%_of_biaxial_strain": {"(0 0 1)": {"r²SCAN": -56, "HSE06": -60, "PBEsol": -47}, "(0 1 0)": {"r²SCAN": 77, "HSE06": 79, "PBEsol": 75}, "(1 0 0)": {"r²SCAN": -30, "HSE06": -28, "PBEsol": -12}}, "meV_per_%_of_strain_under_uniaxial_stress": {"[1 1 0]": {"r²SCAN": -16, "HSE06": -20, "PBEsol": 4}, "[1 -1 0]": {"r²SCAN": -40, "HSE06": -39, "PBEsol": -50}, "[1 0 -1]": {"r²SCAN": 90, "HSE06": 89, "PBEsol": 92}, "[0 1 1]": {"r²SCAN": -17, "HSE06": -17, "PBEsol": -22}, "[0 1 -1]": {"r²SCAN": -12, "HSE06": -10, "PBEsol": 10}, "[1 0 1]": {"r²SCAN": -14, "HSE06": -12, "PBEsol": -19}}}, "classical_rates_with_an_assumed_prefactor_of_1e13_per_s": {"at_400_°C": {"log10_of_hops_per_s": {"r²SCAN": -5.9, "HSE06": -5.9, "PBEsol": -3.8}, "factor_at_1_GPa_of_pressure": {"r²SCAN": 0.95, "HSE06": 0.95, "PBEsol": 1.1}, "range_of_the_methods_in_decades": 2.1}}}, "agreement_of_the_methods": "Each of the defect's volumes and slopes has 3 methods. Of the 14 that aren't close to zero, they differ on the sign of 5 (the volume of the lowest form, the volume of the saddle, the migration volume and the uniaxial slope for the barrier on [1 1 0], among others), and their range is a median 57% of the largest size.", "series_in_r²SCAN": {"hydrostatic_pressure": {"volume_change_%": [-1.5, 0.0, 1.5], "pressure_GPa": [1.36, 0.0, -1.27], "lowest_form": {"mean_distance_from_Y_to_its_3_nearest_P_Å": [2.659, 2.675, 2.691], "mean_distance_from_an_empty_site_of_Ga_to_its_neighbours_Å": [2.375, 2.399, 2.421]}, "saddle": {"mean_distance_from_Y_to_its_4_nearest_P_Å": [2.632, 2.639, 2.646], "mean_distance_from_an_empty_site_of_Ga_to_its_neighbours_less_any_that_has_left_its_site_Å": [2.269, 2.293, 2.319]}, "barrier_eV": [2.531, 2.529, 2.524]}, "biaxial_strain_on_(0 0 1)_unless_another_is_named": {"strain_%": [-2.0, -1.0, 0.0, 1.0, 2.0], "stress_GPa": [-3.24, -1.57, 0.0, 1.46, 2.83], "volume_change_per_unit_strain": 1.15, "lowest_form": {"plane": ["(0 0 1)", "(0 0 1)", null, "(0 1 0)", "(0 1 0)"], "mean_distance_from_Y_to_its_3_nearest_P_Å": [2.649, 2.661, 2.675, 2.686, 2.699], "mean_distance_from_an_empty_site_of_Ga_to_its_neighbours_Å": [2.368, 2.383, 2.399, 2.418, 2.437]}, "saddle": {"plane": ["(0 1 0)", "(0 1 0)", null, "(0 0 1)", "(0 0 1)"], "mean_distance_from_Y_to_its_4_nearest_P_Å": [2.632, 2.635, 2.639, 2.644, 2.649], "mean_distance_from_an_empty_site_of_Ga_to_its_neighbours_less_any_that_has_left_its_site_Å": [2.252, 2.271, 2.293, 2.311, 2.332]}, "barrier_eV": [2.486, 2.514, 2.529, 2.497, 2.446]}, "uniaxial_stress_along_[1 1 0]_unless_another_is_named": {"strain_%": [-1.0, 0.0, 1.0], "stress_GPa": [-1.52, 0.0, 1.45], "volume_change_per_unit_strain": 0.56, "lowest_form": {"direction": ["[1 1 0]", null, "[1 0 -1]"], "mean_distance_from_Y_to_its_3_nearest_P_Å": [2.668, 2.675, 2.678], "mean_distance_from_an_empty_site_of_Ga_to_its_neighbours_Å": [2.39, 2.399, 2.407]}, "saddle": {"direction": ["[1 0 -1]", null, "[1 -1 0]"], "mean_distance_from_Y_to_its_4_nearest_P_Å": [2.637, 2.639, 2.641], "mean_distance_from_an_empty_site_of_Ga_to_its_neighbours_less_any_that_has_left_its_site_Å": [2.28, 2.293, 2.306]}, "barrier_eV": [2.514, 2.529, 2.519]}}, "run_times": ["r²SCAN relaxation and search for lower states of the perfect supercell, in the DFT code (256 atoms): 176 s on 32 vCPUs (AMD EPYC).", "r²SCAN relaxation and search for lower states, in the DFT code (255 atoms): 423 s on 32 vCPUs (AMD EPYC 9755).", "r²SCAN relaxations and searches for lower states under strain of the perfect supercell, in the DFT code, 6 runs (256 atoms): 316 to 649 s each on 32 vCPUs (AMD EPYC).", "r²SCAN relaxations and searches for lower states under strain, in the DFT code (255 atoms): 1,749 s on 32 vCPUs (AMD EPYC).", "r²SCAN saddle search and search for lower states, in the DFT code (255 atoms): 1,409 s on 32 vCPUs (AMD EPYC 9755).", "r²SCAN saddle searches and searches for lower states under strain, in the DFT code (255 atoms): 4,375 s on 32 vCPUs (AMD EPYC 9755).", "HSE06 relaxation and search for lower states of the perfect supercell, in the DFT code (256 atoms): 56 s on one H200.", "HSE06 relaxation and search for lower states, in the DFT code (255 atoms): 68 s on one H100.", "HSE06 saddle search and search for lower states, in the DFT code (255 atoms): 70 s on one H100.", "PBEsol relaxation and search for lower states of the perfect supercell, in the DFT code (256 atoms): 196 s on 16 vCPUs (AMD EPYC).", "PBEsol relaxation and search for lower states, in the DFT code (255 atoms): 508 s on 16 vCPUs (AMD EPYC 9755).", "PBEsol saddle search and search for lower states, in the DFT code (255 atoms): 1,980 s on 16 vCPUs (AMD EPYC 9755)."]}